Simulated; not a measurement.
{"formula": "BaAl(BO3)F2", "space_group": "P-62c", "property": "point defect", "of": {"defect": "O on F's site"}, "method": {"name": "r²SCAN supercell at one k-point, searched from several starting structures in PBEsol, corrected for its size, and set against HSE06's band edges", "program": "VASP 6.6.1, with our DFT code for the band edges and the permittivity, and pydefect 0.10.1 for the correction", "known_error": "This sort of defect wasn't checked systematically, but donors' levels deeper than 0.1 eV were 0.4 eV from measured ones on average, and anion vacancies' 0.6 eV; formation energies were 0.5 eV off for Schottky and Frenkel pairs, nearly all in halides, and a like calculation of neutral oxygen vacancies was 0.8 eV off."}, "notes": ["Charges from +1 to −1 were calculated, in a supercell of 64 atoms whose images lie 9.8 Å apart. There, at one mean-value k-point, away from Γ, VASP relaxed nine defect structures with PBEsol, and then, with r²SCAN, the best at each charge that the defect held. A relaxation stops, often at its first step in the second functional, once it is predicted to gain under 4 meV more in the first or 8 meV in the second, and that gain is counted. One that runs out of steps may have up to 50 meV left. The size correction (after Kumagai and Oba) uses a static permittivity of 8.7 to 9.3 by axis.", "The remaining notes are on the crystal's structure and ground state.", "The gap in r²SCAN is typically 20 to 30% too narrow, by our tests."], "caution": "Some of these results are doubtful; see the notes after them.", "values": {"host_band_gap_eV": 8.3, "stable_charges": [1, 0, -1], "transition_levels": [{"charges": "+1/0", "above_valence_band_eV": 1.69, "below_conduction_band_eV": 6.61}, {"charges": "0/-1", "above_valence_band_eV": 2.91, "below_conduction_band_eV": 5.39}], "formation_energy_with_fermi_level_at_valence_band_top_eV": {"+1": 0.04, "0": 1.72, "-1": 4.63}, "formation_energy_with_fermi_level_in_mid_gap_eV": 0.48, "growth_for_these_energies": {"favours_the_defect": "most", "chemical_potentials_from_elements_at_0_K_eV": {"O": -1.1, "F": -3.39}, "in_equilibrium_with": ["O₂ gas at 1000 K and 1 bar", "solid BaF₂ from the Materials Project", "solid Ba₃B₆O₁₁F₂ from the Materials Project", "solid Ba₇Al₆₄O₁₀₃ from the Materials Project"]}, "opposite_growth": {"chemical_potentials_from_elements_at_0_K_eV": {"O": -4.33, "F": -4.71}, "in_equilibrium_with": ["solid Al₆(BO₃)₅F₃ from the Materials Project", "solid Al₂O₃ from the Materials Project", "solid B₆O from the Materials Project", "solid Ba₃Al₂F₁₂ from the Materials Project"], "adds_to_formation_energy_eV": 1.92}, "unpaired_electrons": {"+1": 0, "0": 1, "-1": 0}, "capture_of_a_carrier": {"charge_before": 0, "captures": "electron", "zero_phonon_line_eV": 5.39, "relaxation_energy_eV": 1.68, "mean_phonon_energy_meV": 61, "huang_rhys_factor": 27.6, "classical_barrier_to_nonradiative_capture_eV": 2.06, "emission_peak_if_radiative_eV": 3.72, "emission_width_at_300_K_eV": 0.83}}, "structure": {"cell": {"a": 4.887, "c": 9.373}, "sites": [["Ba", "2a", 0, 0, 0], ["Al", "2c", "1/3", "2/3", 0.25], ["B", "2d", "2/3", "1/3", 0.25], ["O", "6h", 0.3829, 0.0555, 0.25], ["F", "4f", "1/3", "2/3", 0.0538]], "relaxed_in": "r²SCAN", "starting_structure": "a measured one from the Crystallography Open Database"}, "ground_state": {"method": "r²SCAN", "program": "our DFT code", "energy_above_hull_meV_per_atom": 0, "magnetic_order": "none"}, "notes_on_the_results": {"notes": ["Aligned by the mean electrostatic potential, HSE06's valence-band top lies 0.91 eV below r²SCAN's, and its conduction-band bottom 0.21 eV above r²SCAN's, whose gap is 7.18 eV with the supercell's settings. Unless it is said below, a deep level stays put while those edges move, so its depth changes by that edge's shift.", "At a charge of −1, it has 1 Al at 1.76 Å, where F had 1 Al at 1.84 Å. At a charge of 0, with one unpaired electron and 82% of the atoms' spin on one O, it has 1 Al at 1.86 Å, where F had 1 Al at 1.84 Å. At a charge of +1, it has 1 O at 1.52 Å and 1 Al at 1.80 Å, where F had 1 Al at 1.84 Å, and lies 0.8 Å off the site.", "At a charge of 0 the defect can capture an electron from the conduction-band bottom, which frees 5.39 eV. The atoms then move, by 4.3 amu^½ Å in mass-weighted distance, and give 1.68 eV to phonons, so the emission peaks at 3.72 eV. Of that relaxation, 0.58 eV is the correction for the cell's size, mostly for the ions' polarisation beyond it. The motion and its forces are only those within the cell. By the forces that set off that motion, the phonons' mean energy is 61 meV, and so the Huang–Rhys factor is 28. That makes the band 0.75 eV wide at half its height in the cold, and 0.83 eV at 300 K. The two states' parabolas cross 2.1 eV up, which is the classical barrier to capture without light. Any error in HSE06's gap passes into these energies. Stiff modes rule the phonons' mean energy, so the Huang–Rhys factor is a lower bound. The electron is taken from its band's edge, though by this method it first traps itself in this crystal, by 1.10 eV, which would lower the zero-phonon line by as much. In our tests in GaN, this method's emission peaks were 0.15 to 0.9 eV too low.", "F₂ and O₂ are taken as no richer than at 1000 K and 1 bar, and all else is at 0 K. With the Fermi level less than 3.67 eV below the conduction-band bottom its energy is below zero, so it would form until it had pushed the Fermi level back.", "Only the nearest neighbours are listed, so longer bonds may be left out. HSE06 often makes so wide a gap too narrow, by a few tenths of an eV or, in the widest, by over 2 eV, so levels may lie further from one edge or both than is given, and one just inside the true gap may be missed. The edges' error also passes into the formation energies of charged states, and of those with a shallow or localised carrier.", "The remaining notes are on the crystal's structure and ground state.", "The crystal's relaxation began in space group P-6 with 16 atoms in the primitive cell, and ended within 0.03 Å of the higher symmetry of space group P-62c."]}, "run_times": {"this_property": ["Our DFT code, r²SCAN single point (16 atoms, 75 k-points): 14 s on 4 vCPUs (AMD EPYC).", "Our DFT code, HSE06 single point with band energies (16 atoms, 32 k-points, bands at 2 k-points): 30 s on 16 vCPUs (AMD EPYC).", "Our DFT code, r²SCAN single point with band energies (16 atoms, 108 k-points, bands at 4 k-points): 13 s on 4 vCPUs (AMD EPYC).", "Our DFT code, r²SCAN DFPT Γ-point phonons, permittivity and Born charges with their ground state (16 atoms, 75 k-points, further k-points of its own for the field's response): 26 s on 16 vCPUs (AMD EPYC).", "pydefect, finite-size charge corrections, 10 runs: 3 to 5 s each on 4 vCPUs (AMD EPYC), summing to 34 s.", "Its runs, timed or not, include those on the perfect crystal, and any on an element, but not those behind its hull of competing phases."]}}